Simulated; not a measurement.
{"formula": "BaRuVO6", "space_group": "P312", "property": "electric field gradients and quadrupole couplings", "method": {"name": "r²SCAN", "program": "dft", "known_error": "In our tests on 74 crystals, none a known magnet or with a U, 83 quadrupole couplings lay typically 10% from the measured ones, but small ones can be far off, and in four salts with nearly degenerate d orbitals Fe's Mössbauer splittings were mostly 1.6 to 3 times too large."}, "notes": ["The gradients are for atoms at rest. Vzz is the tensor's principal value of largest size. A coupling is the size of eQVzz/h, for the isotope's tabulated quadrupole moment Q (Stone, IAEA, INDC(NDS)-0833, 2021).", "The gradients are those of the magnetic state, whose order, uneven filling of the orbitals or slight distortion can give a site a gradient or an asymmetry that the structure's symmetry forbids. Where it makes a site's atoms differ, the largest is given. An NQR line leaves out the hyperfine field of that order, which would split it.", "The remaining notes are on the crystal's structure and ground state.", "r²SCAN can choose the wrong magnetic order, or give one to a crystal that really has none."], "caution": "The crystal's structure or ground state is in some doubt; see the notes after the results.", "values": {"sites": {"Ba": {"Vzz_1e21_V_per_m2": -9.79, "asymmetry": 0.02, "isotope": "137Ba", "quadrupole_coupling_size_MHz": 55.9, "highest_NQR_line_MHz": 27.9}, "Ru": {"Vzz_1e21_V_per_m2": 1.44, "asymmetry": 0.05, "isotope": "101Ru", "quadrupole_coupling_size_MHz": 16.0, "highest_NQR_line_MHz": 4.79}, "V": {"Vzz_1e21_V_per_m2": 0.54, "asymmetry": 0.17, "Vzz_axis": "at 50° to its shortest bond (to O)", "isotope": "51V", "quadrupole_coupling_size_MHz": 0.681, "highest_NQR_line_MHz": 0.145}, "O": {"Vzz_1e21_V_per_m2": 3.86, "asymmetry": 0.34, "isotope": "17O", "quadrupole_coupling_size_MHz": 2.39, "highest_NQR_line_MHz": 0.702}}}, "structure": {"cell": {"a": 5.124, "c": 5.697}, "sites": [["Ba", "1a", 0, 0, 0], ["Ru", "1d", "1/3", "2/3", 0.5], ["V", "1f", "2/3", "1/3", 0.5], ["O", "6l", 0.3969, 0.009, 0.312]], "relaxed_in": "r²SCAN", "starting_structure": "a calculated one from the Alexandria database"}, "ground_state": {"method": "r²SCAN", "program": "dft", "energy_above_hull_meV_per_atom": 83, "magnetic_order": "antiferromagnetic"}, "notes_on_the_results": {"notes": ["By Löwdin's projections, V's d orbitals hold 3.14 electrons, and dxy + dx²−y² − (dxz + dyz)/2 − dz² is +0.12, with z along the axis of Vzz. These counts move charge from anions to cations, so they compare only between sites with like neighbours, and to about 0.03 electron. A positive imbalance makes Vzz more positive, but uneven p orbitals, which aren't counted, often outweigh it.", "The remaining notes are on the crystal's structure and ground state.", "A non-collinear magnetic order, of which none was calculated, is likely to be lower.", "Without a U, the gap in r²SCAN of a compound with moments on an open d shell can be several times too narrow.", "The ground state leaves out spin–orbit coupling, which is strong on Ru, and can change or remove the moments, and with them the order and any gap."]}, "run_times": {"this_property": ["r²SCAN single point with electric field gradients (18 atoms, 150 k-points, spin-polarised): 30 s on 16 vCPUs (AMD EPYC).", "r²SCAN single point (18 atoms, 150 k-points, spin-polarised): 37 s on 16 vCPUs (AMD EPYC).", "Together these used 18 vCPU-minutes."]}}